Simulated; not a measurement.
{"formula": "SrLaInO4", "space_group": "Pca2_1", "property": "point defect", "of": {"defect": "Sn on In's site"}, "method": {"name": "HSE06 supercell at one k-point, with the atoms held where r²SCAN left them after a search in PBEsol, and corrected for its size", "program": "VASP 6.6.1, with our DFT code for the band gap and the permittivities, and pydefect 0.10.1 for the correction"}, "notes": ["Charges from +1 to −1 were calculated, in a supercell of 112 atoms whose images lie 11.9 Å apart. There, at one mean-value k-point, away from Γ, VASP relaxed twelve defect structures with PBEsol, and then, with r²SCAN, the best at each charge that the defect held. A relaxation stops, often at its first step in the second functional, once it is predicted to gain under 4 meV more in the first or 8 meV in the second, and that gain is counted. One that runs out of steps may have up to 50 meV left. The size correction (after Kumagai and Oba) uses a static permittivity of 17.6 to 17.9 by axis.", "Only the nearest neighbours are listed, so longer bonds may be left out.", "The remaining notes are on the crystal's structure and ground state.", "The gap in r²SCAN is typically 20 to 30% too narrow, by our tests."], "caution": "Some of these results are doubtful; see the notes after them.", "values": {"host_band_gap_eV": 4.31, "stable_charges": [1, -1], "transition_levels": [{"charges": "+1/-1", "above_valence_band_eV": 3.79, "below_conduction_band_eV": 0.51}]}, "structure": {"cell": {"a": 12.557, "b": 5.945, "c": 5.86}, "sites": [["Sr", "4a", 0.1477, 0.2067, 0], ["La", "4a", 0.146, 0.6932, 0.4808], ["In", "4a", 0.0005, 0.2461, 0.4895], ["O", "4a", 0.0281, 0.46, 0.7804], ["O", "4a", 0.0324, 0.9511, 0.69], ["O", "4a", 0.1696, 0.3008, 0.4138], ["O", "4a", 0.1744, 0.7756, 0.0823]], "relaxed_in": "r²SCAN", "starting_structure": "a calculated one from the Materials Project"}, "ground_state": {"method": "r²SCAN", "program": "our DFT code", "energy_above_hull_meV_per_atom": 35, "magnetic_order": "none"}, "notes_on_the_results": {"notes": ["VASP then ran HSE06 on four of the defect's structures and on the perfect cell, with the atoms held. Those are the states that were stable in r²SCAN or might become so, and the hybrid hasn't tested any other charge. The valence-band top is the perfect cell's highest level, moved by r²SCAN's step from its k-point to the true top, and the gap of 4.3 eV is HSE06's by our DFT code.", "As the Fermi level rises through the gap, the defect's charge goes from +1 to −1. (+1/−1) lies 3.79 eV above the valence-band top and 0.51 eV below the conduction-band bottom. It takes more than one electron at once (negative U), and there the charge 0 lies 0.49 eV higher by a hydrogen-like estimate.", "Counting from the valence-band top, the study from r²SCAN's energies, in the same gap, has (+1/−1) at 3.79 eV.", "At a charge of +1, it has 6 O at 2.07 to 2.14 Å, where In had 6 O at 2.15 to 2.27 Å. At a charge of −1, it has 5 O at 2.12 to 2.29 Å, where In had 6 O at 2.15 to 2.27 Å (of which 1 O is now 3.36 Å away), and one O atom has moved 1.3 Å away from the defect's site.", "HSE06 often makes so wide a gap too narrow, by a few tenths of an eV or, in the widest, by over 2 eV, so levels may lie further from one edge or both than is given, and one just inside the true gap may be missed."], "on_the_method": {"known_error": "Twenty donors' levels were 0.13 eV from measured ones on average, but the eight deeper than 0.1 eV were 0.3 off and the worst 1.2."}}, "run_times": {"this_property": ["Our DFT code, r²SCAN single point (28 atoms, 24 k-points): 27 s on 4 vCPUs (Intel Xeon 6975P-C).", "Our DFT code, HSE06 single point with band energies (28 atoms, 18 k-points, bands at 1 k-point): 2.5 min on 16 vCPUs (AMD EPYC).", "Our DFT code, r²SCAN single point with band energies (28 atoms, 75 k-points, bands at 4 k-points): 16 s on 4 vCPUs (AMD EPYC 9R05).", "Our DFT code, r²SCAN DFPT Γ-point phonons, permittivity and Born charges with their ground state (28 atoms, 24 k-points, further k-points of its own for the field's response): 7.1 min on 4 vCPUs (Intel Xeon 6975P-C).", "pydefect, finite-size charge corrections, 21 runs: 2 to 10 s each on 4 vCPUs, summing to 73 s.", "Its runs, timed or not, include those on the perfect crystal, and the semilocal search for the defect's structures."]}}